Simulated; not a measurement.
{"formula": "Dy2Rh3Si5", "space_group": "Ibam", "property": "plasma frequency and Fermi velocity", "method": {"name": "r²SCAN", "program": "Our DFT code and BoltzTraP2 26.3.1", "known_error": "In our tests on 28 metals, its plasma frequencies missed the measured ones by 13% in the median and were mostly too high, most of all in the magnets Fe and FeSn, at 1.7 and 2.6 times the measured."}, "notes": ["BoltzTraP2 interpolated the bands from 13200 irreducible k-points. The sums over the Fermi surface are at 300 K, without spin–orbit coupling. The plasma frequency is Drude's, unscreened. All electrons are taken to have one mean free path λ, which isn't calculated. Correlations that make electrons heavier are left out.", "The remaining notes are on the crystal's structure and ground state.", "Dy is calculated as trivalent, with its 4f electrons held in the core, so their moment and levels are left out. Its PAW file is pslibrary's, regenerated with an added f projector that was set by agreement with VASP."], "structure": {"cell": {"a": 9.838, "b": 11.57, "c": 5.703}, "sites": [["Dy", "8j", 0.2309, 0.3683, 0], ["Rh", "4a", 0, 0, 0.25], ["Rh", "8j", 0.1096, 0.64, 0], ["Si", "4b", 0.5, 0, 0.25], ["Si", "8g", 0, 0.2219, 0.25], ["Si", "8j", 0.1571, 0.1054, 0]], "relaxed_in": "r²SCAN", "starting_structure": "a calculated one from the Materials Project"}, "values": {"plasma_frequency_eV": 2.72, "rms_fermi_velocity_1e5_m_per_s": 3.6, "resistivity_times_mean_free_path_1e-16_ohm_m2": 25.9, "lowest_plasma_frequency_eV": 2.38, "highest_plasma_frequency_eV": 3.0, "resistivity_times_mean_free_path_along_best_axis_1e-16_ohm_m2": 21.6, "resistivity_times_mean_free_path_along_worst_axis_1e-16_ohm_m2": 34.4}, "ground_state": {"method": "r²SCAN", "program": "our DFT code", "energy_above_hull_meV_per_atom": 0, "magnetic_order_without_4f_moments": "none"}, "notes_on_the_results": {"notes": ["The plasma frequency is 3.00 eV along c, 2.74 along b and 2.38 along a, with a root mean square of 2.72. On their own k-mesh, these sums have 0.35 states per eV and atom at the Fermi level.", "The resistivity times λ is 21.6 × 10⁻¹⁶ Ω m² along c, 24.8 along b and 34.4 along a, with a harmonic mean of 25.9."]}, "run_times": {"this_property": ["Our DFT code, r²SCAN single point with band energies, 33 runs (20 atoms, 144 k-points): from 14 s (bands at 120 k-points) to 2.1 min (bands at 877 k-points) on 16 vCPUs, summing to 36 min.", "BoltzTraP2, band interpolation and Boltzmann transport, 5 runs (20 atoms, 7 bands): from 3 s (51 irreducible k-points) to 21 s (1,976 irreducible k-points) on 4 vCPUs (AMD EPYC), summing to 36 s.", "BoltzTraP2, band interpolation and Boltzmann transport, 2 runs (20 atoms, 7 bands): 1.9 min (6,141 irreducible k-points) and 10 min (13,200 irreducible k-points) on 32 vCPUs (Intel Xeon).", "Together these used 16 vCPU-hours."]}}